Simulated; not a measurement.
{"formula": "Nb9O21(PO4)", "space_group": "C2", "property": "spontaneous polarisation and its reversal", "method": {"name": "r²SCAN, by the Berry phase along a path from a relaxed non-polar structure, at 0 K", "program": "The DFT code, with our own scripts for that structure, the path, the branch and the barrier", "known_error": "In our tests on 22 ferroelectric phases, the polarisation at 0 K was typically 28% from the one measured at finite temperature and usually too high, by half or more in all five with barriers under 5 meV per atom. At worst it was 6.6 times the measured one in SrBi₂Ta₂O₉ and 3.5 times in Sn₂P₂S₆, or 1.9 and 2.3 times other published values, which we took up only after seeing those misses. No measurement tests the barrier or the field."}, "notes": ["The polarisation is the change from the reference, a non-polar structure halfway to the reversed crystal, on the one branch that the Berry phase follows over 5 points of a path from there to the crystal, which are interpolated and not relaxed. It is the charge that this route carries, and one that moves other atoms, or turns whole molecules, can give another size or the opposite sign.", "The reference was relaxed with its symmetry held, and is given with its own axes, origin and order of sites.", "The shifts of the crystal's sites run from the reference to the crystal, and are measured from the mean of the O atoms.", "The reference is the top of the path. Another route could be easier.", "The ideal field comes from the path's steepest slope of the energy against the polarisation, with the whole crystal turning over at once. Real crystals switch at far lower fields, by moving the walls between domains, if they don't break down first.", "The search went on to far references, which take a large shear, or a shift of over 1.2 Å for some atom or 0.56 Å as a root mean square.", "Of three far references that were found, DFT was given only the two that a learned potential, PET-OMat, chose after relaxing each itself. No value here is the potential's.", "References were sought only in the crystal's primitive cell. An antipolar order that needs a larger cell wasn't tried, and could lie far lower, even below the crystal.", "The remaining notes are on the crystal's structure and ground state.", "The gap in r²SCAN is typically 20 to 30% too narrow, by our tests."], "caution": "Some of these results are doubtful; see the notes after them.", "structure": {"cell": {"a": 22.137, "b": 3.833, "c": 15.653, "beta": 135}, "sites": [["Nb", "2a", 0, 0, 0], ["Nb", "4c", 0.1091, 0.9504, 0.891], ["Nb", "4c", 0.1134, 0.9526, 0.4427], ["Nb", "4c", 0.1707, 0.4612, 0.7841], ["Nb", "4c", 0.2182, 0.9632, 0.3273], ["P", "2b", 0, 0.207, 0.5], ["O", "2a", 0, 0.4699, 0], ["O", "4c", 0.0108, 0.9468, 0.2911], ["O", "4c", 0.0505, 0.4257, 0.6156], ["O", "4c", 0.0529, 0.9592, 0.9369], ["O", "4c", 0.065, 0.9882, 0.5145], ["O", "4c", 0.1126, 0.4483, 0.8609], ["O", "4c", 0.116, 0.9632, 0.1689], ["O", "4c", 0.1447, 0.4664, 0.4894], ["O", "4c", 0.1554, 0.9476, 0.8001], ["O", "4c", 0.1755, 0.9743, 0.3957], ["O", "4c", 0.2196, 0.4667, 0.7304], ["O", "4c", 0.2201, 0.9391, 0.0447], ["O", "4c", 0.2482, 0.9657, 0.6356]], "relaxed_in": "r²SCAN", "starting_structure": "a calculated one from the Materials Project"}, "values": {"spontaneous_polarisation_μC_per_cm2": 4.1, "switching_barrier_upper_bound_meV_per_atom": 0.6, "polar_well_depth_upper_bound_meV_per_atom": 0.6, "ideal_switching_field_upper_bound_MV_per_cm": 2.6, "its_components_along_the_axes_μC_per_cm2": {"b": 4.1}, "quanta_between_branches_μC_per_cm2": {"b": 13.1}, "shifts_along_the_polarisation_Å": {"Nb1": 0.16, "Nb2": 0.0, "Nb3": -0.01, "Nb4": 0.0, "Nb5": -0.01, "P": 0.0, "O1": 0.05, "O2": -0.01, "O3": -0.01, "O4": 0.01, "O5": 0.0, "O6": 0.0, "O7": 0.01, "O8": 0.0, "O9": 0.0, "O10": 0.0, "O11": 0.0, "O12": -0.01, "O13": 0.0}, "reference_band_gap_eV": 2.7, "reference_energy_above_the_crystal_meV_per_atom": 0.6, "reference_structure": {"space_group": "I-4", "cell": {"a": 15.671, "c": 3.823}, "sites": [["Nb", "2a", 0, 0, 0], ["Nb", "8g", 0.1093, 0.2181, 0.9932], ["Nb", "8g", 0.1131, 0.6709, 0.9964], ["P", "2c", 0, 0.5, 0.25], ["O", "2b", 0, 0, 0.5], ["O", "8g", 0.0106, 0.7198, 0.9904], ["O", "8g", 0.0509, 0.4352, 0.469], ["O", "8g", 0.053, 0.116, 0.9978], ["O", "8g", 0.1128, 0.252, 0.4912], ["O", "8g", 0.1447, 0.6554, 0.5095], ["O", "8g", 0.1753, 0.7799, 0.0174]]}}, "ground_state": {"method": "r²SCAN", "program": "dft", "energy_above_hull_meV_per_atom": 0, "magnetic_order": "none"}, "notes_on_the_results": {"notes": ["So low a barrier is near the least that the calculation resolves, and heat or zero-point motion may leave the real crystal non-polar.", "The path has a gap at every point that was calculated.", "A far one, in space group Immm, lies 344 meV per atom above the crystal. It gives no polarisation, since it has no gap, or one under 0.15 eV, in r²SCAN (whose gaps are usually too narrow).", "A far one, in space group I-4m2, lies 580 meV per atom above the crystal. It gives no polarisation, since it has no gap, or one under 0.15 eV, in r²SCAN (whose gaps are usually too narrow)."]}, "run_times": {"this_property": ["r²SCAN relaxation, 7 runs (35 atoms): from 14 s (24 k-points, 7 steps) to 55 s (24 k-points, 19 steps) on 16 vCPUs, summing to 4.0 min.", "r²SCAN single point (35 atoms, 80 k-points): 11 s on 16 vCPUs (AMD EPYC).", "r²SCAN single point with band energies, 3 runs (35 atoms, 24 k-points): from 14 s (bands at 15 k-points) to 25 s (bands at 46 k-points) on 16 vCPUs (AMD EPYC), summing to 59 s.", "r²SCAN single point with Berry-phase polarisation, 5 runs (35 atoms, 7×7×7 k-mesh): 38 to 94 s each on 16 vCPUs (AMD EPYC), summing to 6.5 min.", "The learned potential PET-OMat, screening of polarisation-switching paths (35 atoms, 3 paths): 37 s on 4 vCPUs (AMD EPYC).", "Together these used 3.2 vCPU-hours."]}}